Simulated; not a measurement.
{"formula": "Zr2TiPd4As4", "space_group": "Pm", "property": "relaxed structure and formation energy", "method": {"name": "r²SCAN", "program": "dft", "known_error": "On compounds other than oxides and halides in our tests, it missed measured formation enthalpies by 0.06 eV per atom and volumes by 1.6% on average. Its competing phases and elements may have used any of our builds. Put on one zero, their energies agreed within 0.13 meV per atom in nine of ten, but about one magnetic run in fifty ended in another state."}, "notes": ["A learned potential took the relaxation's first steps, and DFT finished it. No distortion of lower symmetry was looked for, except any that an order of spins or orbitals brings, so the crystal may be unstable against one.", "The hull is built from a list of measured and predicted phases of these elements, in the same method. Most of those were relaxed by a learned potential and then loosely by DFT, which in a few left the potential's cell as it was.", "In our tests the cohesive energies of 22 transition metals missed by 0.4 eV per atom on average, and a compound carries its elements' errors in proportion.", "The states at the Fermi level are averaged over about 0.1 eV.", "A label such as Zr1 counts that element's sites, in the structure's order.", "Our list of phases has no other structure of this formula, so none was compared."], "values": {"formation_energy_eV_per_atom": -0.866, "energy_above_hull_meV_per_atom": 6, "cohesive_energy_eV_per_atom": 4.86, "band_gap_eV": 0.0, "states_at_fermi_level_per_eV_per_atom": 0.15, "unenhanced_sommerfeld_coefficient_mJ_per_K2_per_mol_of_atoms": 0.35, "density_g_per_cm3": 8.12, "volume_Å3_per_atom": 17.77, "magnetic_order": "none", "dimensions_of_bonding": 3, "is_polar": true, "nearest_neighbours_Å": {"Pd–As": 2.47, "Zr–As": 2.65, "Ti–As": 2.7}, "neighbours": {"Zr1": "5 As (1 at 2.65, 2 at 2.72 and 2 at 2.87 Å), 6 Pd at 2.99 to 3.22 Å and 2 Ti at 3.37 and 3.48 Å", "Zr2": "5 As (2 at 2.73, 1 at 2.75 and 2 at 2.89 Å), 6 Pd at 2.92 to 3.15 Å and 2 Ti at 3.50 Å [1 more As at 3.84 Å]", "Ti": "5 As (1 at 2.70, 2 at 2.71 and 2 at 2.79 Å), 6 Pd at 2.92 to 3.21 Å and 4 Zr (1 at 3.37, 1 at 3.48 and 2 at 3.50 Å)", "Pd1": "4 As (1 at 2.47, 2 at 2.54 and 1 at 2.66 Å), 2 Pd at 2.89 Å, 3 Zr (1 at 2.99 and 2 at 3.02 Å) and 1 Ti at 3.21 Å [PdAs₄ tetrahedron, angles 92 to 119°]", "Pd2": "4 As (2 at 2.54, 1 at 2.55 and 1 at 2.73 Å), 2 Pd at 2.80 Å, 1 Ti at 2.92 Å and 3 Zr (2 at 2.95 and 1 at 3.22 Å) [PdAs₄ tetrahedron, angles 96 to 116°]", "Pd3 and Pd4": "4 As at 2.48 to 2.75 Å, 2 Pd at 2.80 to 2.89 Å, 3 Zr at 2.92 to 3.15 Å and 2 Ti at 2.97 to 3.01 Å [PdAs₄ tetrahedron, uneven bonds, angles 94 to 118°]", "As1": "4 Pd (1 at 2.47, 2 at 2.57 and 1 at 2.73 Å) and 3 Zr (1 at 2.65 and 2 at 2.89 Å)", "As2": "4 Pd (2 at 2.48, 1 at 2.55 and 1 at 2.66 Å), 1 Ti at 2.70 Å and 2 Zr at 2.73 Å", "As3": "4 Pd (1 at 2.48, 2 at 2.54 and 1 at 2.75 Å), 2 Ti at 2.71 Å and 3 Zr (1 at 2.75 and 2 at 2.87 Å)", "As4": "4 Pd (1 at 2.51, 2 at 2.54 and 1 at 2.62 Å), 2 Zr at 2.72 Å and 2 Ti at 2.79 Å"}, "shortest_distances_of_other_pairs_Å": {"Zr–Zr": 3.9, "Ti–Ti": 3.9}, "lowest_mixture_of_other_formulas": [{"formula": "Zr3Pd4As4", "space_group": "Pm", "share_of_atoms": 0.63, "formation_energy_eV_per_atom": -0.934, "structure_is_from": "OQMD"}, {"formula": "TiAs", "space_group": "P6_3/mmc", "share_of_atoms": 0.182, "formation_energy_eV_per_atom": -1.06, "structure_is_from": "the Materials Project"}, {"formula": "Pd5As2", "space_group": "P6_3", "share_of_atoms": 0.118, "formation_energy_eV_per_atom": -0.376, "structure_is_by_analogy": true}, {"formula": "ZrPd5As", "space_group": "P4/mmm", "share_of_atoms": 0.071, "formation_energy_eV_per_atom": -0.662, "structure_is_from": "Alexandria"}], "energy_above_that_mixture_meV_per_atom": 6}, "structure": {"cell": {"a": 6.546, "b": 3.901, "c": 7.653, "beta": 90.15}, "sites": [["Zr", "1a", 0, 0, 0], ["Zr", "1b", 0.4309, 0.5, 0.4933], ["Ti", "1a", 0.509, 0, 0.868], ["Pd", "1a", 0.112, 0, 0.6219], ["Pd", "1a", 0.5986, 0, 0.2419], ["Pd", "1b", 0.3259, 0.5, 0.1221], ["Pd", "1b", 0.8171, 0.5, 0.7398], ["As", "1a", 0.1891, 0, 0.3062], ["As", "1a", 0.7114, 0, 0.5607], ["As", "1b", 0.23, 0.5, 0.8089], ["As", "1b", 0.7189, 0.5, 0.057]], "relaxed_in": "r²SCAN", "before_relaxation": {"source": "a calculated one from the Open Quantum Materials Database", "space_group": "Pm", "cell": {"a": 6.546, "b": 3.931, "c": 7.71, "beta": 90.21}, "sites": [["Zr", "1a", 0, 0, 0], ["Zr", "1b", 0.4317, 0.5, 0.4964], ["Ti", "1a", 0.5084, 0, 0.8692], ["Pd", "1a", 0.1125, 0, 0.6238], ["Pd", "1a", 0.6022, 0, 0.2449], ["Pd", "1b", 0.3257, 0.5, 0.1248], ["Pd", "1b", 0.8145, 0.5, 0.7432], ["As", "1a", 0.1895, 0, 0.3074], ["As", "1a", 0.7136, 0, 0.5626], ["As", "1b", 0.2302, 0.5, 0.8108], ["As", "1b", 0.7187, 0.5, 0.0604]]}}, "notes_on_the_results": {"notes": ["Through its 5 As, Zr1 shares edges with 2 Zr, 2 Ti and 6 Pd, and corners with 4 Zr (Zr–As–Zr 134°), 4 Ti and 8 Pd. Through its 5 As, Zr2 shares edges with 2 Zr, 2 Ti and 6 Pd, and corners with 4 Zr (Zr–As–Zr 134°) and 8 Pd. Through its 5 As, Ti shares edges with 4 Zr, 2 Ti and 6 Pd, and corners with 4 Zr and 8 Pd. Through its 4 As, each Pd shares edges with 3 Zr, 1 to 2 Ti and 2 Pd, and corners with 3 to 5 Zr, 0 to 3 Ti and 8 Pd (Pd–As–Pd 99 to 128°).", "The formation energy is relative to ω-Zr (lower in r²SCAN than its usual form), ω-Ti (lower in r²SCAN than its usual form), fcc Pd (ferromagnetic in r²SCAN, unlike the real metal; the moments lower that metal by about 10 meV per Pd atom) and black As (not its usual form).", "No lower state came from starting with parallel or opposed spins.", "It has no gap, as the valence and conduction bands overlap, by at least 0.35 eV."]}, "run_times": {"relaxation_and_ground_state": ["The learned potential PET-MAD, first guess at the structure, which DFT may not use (11 atoms): 10 s on 4 vCPUs (Intel Xeon).", "r²SCAN single point, 5 runs (11 atoms): from 20 s (192 k-points, light settings) to 33 s (54 k-points, spin-polarised) on 4 vCPUs (AMD EPYC), summing to 2.0 min.", "r²SCAN single point, 8 runs: from 12 s (11 atoms, 168 k-points, spin-polarised, light settings) to 37 s (22 atoms, 90 k-points, spin-polarised, light settings) on 16 vCPUs (AMD EPYC), summing to 3.1 min.", "r²SCAN relaxation (11 atoms, 192 k-points, 5 steps): 19 s on 16 vCPUs (AMD EPYC).", "r²SCAN single point with band energies, 2 runs (11 atoms, 216 k-points): 30 s (bands at 304 k-points) and 66 s (bands at 1,048 k-points) on 16 vCPUs (AMD EPYC).", "r²SCAN single point with band energies, 2 runs (11 atoms, 216 k-points): 34 s (bands at 11 k-points) and 40 s (bands at 16 k-points) on 4 vCPUs (AMD EPYC).", "Together these used 94 vCPU-minutes."]}}